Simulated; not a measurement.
{"formula": "Sc2TaCo5B2", "space_group": "P4/mbm", "property": "plasma frequency and Fermi velocity", "method": {"name": "r²SCAN", "program": "The DFT code and BoltzTraP2 26.3.1", "known_error": "In our tests on 28 metals, its plasma frequencies missed the measured ones by 13% in the median and were mostly too high, most of all in the magnets Fe and FeSn, at 1.7 and 2.6 times the measured."}, "notes": ["BoltzTraP2 interpolated the bands from 656 irreducible k-points. The sums over the Fermi surface are at 300 K, without spin–orbit coupling, averaged over magnetic domains. The plasma frequency is Drude's, unscreened. All electrons are taken to have one mean free path λ, which isn't calculated. Correlations that make electrons heavier are left out.", "These are the figures of the magnetic order that is given, and can change much with that order.", "The remaining notes are on the crystal's structure and ground state.", "r²SCAN puts the magnetic metals Cr, Fe and Co too low in energy beside many of their compounds, so one that has been made can seem unstable, most of all where that element is among its competing phases.", "r²SCAN can give a metal moments that are too large, or that the real one lacks, and can choose the wrong order."], "caution": "The crystal's structure or ground state is in some doubt; see the notes after the results.", "values": {"plasma_frequency_eV": 2.65, "rms_fermi_velocity_1e5_m_per_s": 3.29, "resistivity_times_mean_free_path_1e-16_ohm_m2": 24.9, "lowest_plasma_frequency_eV": 1.54, "highest_plasma_frequency_eV": 4.04, "resistivity_times_mean_free_path_along_best_axis_1e-16_ohm_m2": 11.8, "resistivity_times_mean_free_path_along_worst_axis_1e-16_ohm_m2": 56.2, "spin_polarisation_of_current_percent": 22}, "structure": {"cell": {"a": 8.845, "c": 3.001}, "sites": [["Sc", "4g", 0.1757, 0.6757, 0], ["Ta", "2a", 0, 0, 0], ["Co", "2c", 0, 0.5, 0.5], ["Co", "8j", 0.0686, 0.2248, 0.5], ["B", "4g", 0.3819, 0.8819, 0]], "relaxed_in": "r²SCAN", "starting_structure": "a calculated one from the Alexandria database"}, "ground_state": {"method": "r²SCAN", "program": "dft", "energy_above_hull_meV_per_atom": 27, "magnetic_order": "ferrimagnetic", "kind_of_order_is_decided_in_this_method": false}, "notes_on_the_results": {"notes": ["The plasma frequency is 1.54 eV in the ab plane and 4.04 along c, with a root mean square of 2.65.", "The resistivity times λ is 56.2 × 10⁻¹⁶ Ω m² in the ab plane and 11.8 along c, with a harmonic mean of 24.9.", "The mean plasma frequency is 2.07 eV for the majority spin and 1.65 eV for the minority spin, which add in squares. In these sums the two spins have 0.20 and 0.09 states per eV and atom, with root-mean-square velocities of 3.12 and 3.61 × 10⁵ m/s. With one relaxation time, the current's spin polarisation is 22%, in favour of the majority spin.", "The remaining notes are on the crystal's structure and ground state.", "The magnetic order is undecided, since the lowest states are too close to rank with confidence.", "In its magnetic order, a distortion strains the crystal by up to 0.8% and shifts atoms by up to 0.03 Å, which is averaged out in the structure that is given."]}, "run_times": {"this_property": ["r²SCAN single point with band energies, 6 runs (20 atoms, 352 k-points, spin-polarised): from 62 s (bands at 328 k-points) to 3.5 min (bands at 320 k-points) on 16 vCPUs, summing to 11 min.", "BoltzTraP2, band interpolation and Boltzmann transport, 3 runs (20 atoms): from 4 s (17 bands, 91 irreducible k-points) to 5 s (17 bands, 656 irreducible k-points) on 4 vCPUs (AMD EPYC), summing to 13 s.", "Together these used 2.9 vCPU-hours."]}}